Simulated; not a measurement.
{"formula": "K3HoSi2O7", "space_group": "P6_3/mcm", "property": "band gap", "method": {"name": "HSE06, without phonons or spin–orbit coupling", "program": "our DFT code", "known_error": "In our tests on crystals other than halides to which it gave 4 to 6 eV, HSE06 missed 14 measured band gaps by 0.4 eV on average, nearly always too narrow, and 28 edges of absorption by as much, either way."}, "notes": ["Real 4f levels can lie within the gap, and absorb light below it.", "The remaining notes are on the crystal's structure and ground state.", "Ho is calculated as trivalent, with its 4f electrons held in the core, so their moment and levels are left out. Its PAW file is pslibrary's, regenerated with an added f projector that was set by agreement with VASP."], "values": {"band_gap_eV": 5.35, "gap_type": "direct", "valence_top_at": "Γ", "conduction_bottom_at": "Γ", "least_direct_gap_eV": 5.35}, "structure": {"cell": {"a": 9.828, "c": 14.315}, "sites": [["K", "2b", 0, 0, 0], ["K", "4c", "1/3", "2/3", 0.25], ["K", "12k", 0.3319, 0, 0.0905], ["Ho", "2a", 0, 0, 0.25], ["Ho", "4d", "1/3", "2/3", 0], ["Si", "12k", 0.3419, 0, 0.6428], ["O", "6g", 0.5914, 0, 0.25], ["O", "12k", 0.1771, 0, 0.648], ["O", "24l", 0.1558, 0.4777, 0.5914]], "relaxed_in": "r²SCAN", "starting_structure": "a measured one from the Crystallography Open Database"}, "ground_state": {"method": "r²SCAN", "program": "our DFT code", "energy_above_hull_meV_per_atom": 0, "band_gap_eV": 4.31, "magnetic_order_without_4f_moments": "none"}, "run_times": {"this_property": ["Our DFT code, HSE06 single point with band energies (78 atoms, 2×2×2 k-mesh, bands at 3 k-points): 11 min on 32 vCPUs (Intel Xeon)."]}}